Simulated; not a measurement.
{"formula": "CoAs2O6", "space_group": "P-31m", "property": "electric field gradients and quadrupole couplings", "method": {"name": "r²SCAN+U (U = 2.3 eV on Co)", "program": "dft", "known_error": "In our tests on 74 crystals, none a known magnet or with a U, 83 quadrupole couplings lay typically 10% from the measured ones, but small ones can be far off, and in four salts with nearly degenerate d orbitals Fe's Mössbauer splittings were mostly 1.6 to 3 times too large."}, "notes": ["The gradients are for atoms at rest. Vzz is the tensor's principal value of largest size. A coupling is the size of eQVzz/h, for the isotope's tabulated quadrupole moment Q (Stone, IAEA, INDC(NDS)-0833, 2021).", "The gradients are those of the magnetic state, whose order, uneven filling of the orbitals or slight distortion can give a site a gradient or an asymmetry that the structure's symmetry forbids. Where it makes a site's atoms differ, the largest is given. An NQR line leaves out the hyperfine field of that order, which would split it.", "The remaining notes are on the crystal's structure and ground state.", "In our tests on oxides, the gap in r²SCAN with a U missed measured ones by 0.5 eV on average, and was about as often too wide as too narrow.", "r²SCAN+U can choose the wrong magnetic order, or give one to a crystal that really has none."], "caution": "The crystal's structure or ground state is in some doubt; see the notes after the results.", "values": {"sites": {"Co": {"Vzz_1e21_V_per_m2": 9.18, "asymmetry": 0.0, "isotope": "59Co", "quadrupole_coupling_size_MHz": 93.2, "highest_NQR_line_MHz": 20.0}, "As": {"Vzz_1e21_V_per_m2": 2.07, "asymmetry": 0.0, "Vzz_axis": "along c", "isotope": "75As", "quadrupole_coupling_size_MHz": 15.5, "highest_NQR_line_MHz": 7.77}, "O": {"Vzz_1e21_V_per_m2": -13.2, "asymmetry": 0.49, "isotope": "17O", "quadrupole_coupling_size_MHz": 8.2, "highest_NQR_line_MHz": 2.36}}}, "structure": {"cell": {"a": 4.789, "c": 4.503}, "sites": [["Co", "1a", 0, 0, 0], ["As", "2d", "1/3", "2/3", 0.5], ["O", "6k", 0.3638, 0, 0.276]], "relaxed_in": "r²SCAN+U (U = 2.3 eV on Co)", "starting_structure": "a calculated one from the Materials Project"}, "ground_state": {"method": "r²SCAN+U", "program": "dft", "energy_above_hull_meV_per_atom": 0, "magnetic_order": "antiferromagnetic"}, "notes_on_the_results": {"notes": ["By Löwdin's projections, As's p orbital along the axis of Vzz holds 0.65 electrons, and the two across it 0.66 each on average. These counts move charge from anions to cations, so they compare only between sites with like neighbours, and to about 0.03 electron. So small an imbalance says little about the gradient.", "The remaining notes are on the crystal's structure and ground state.", "The electrons with a U may settle in several states, and this is the lowest that a search found in this cell."]}, "run_times": {"this_property": ["r²SCAN+U single point with electric field gradients (18 atoms, 256 k-points, spin-polarised): 10 s on 16 vCPUs (AMD EPYC).", "r²SCAN+U single point (18 atoms, 256 k-points, spin-polarised): 10 s on 16 vCPUs (AMD EPYC).", "Together these used 5.3 vCPU-minutes."]}}